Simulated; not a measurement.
{"formula": "CaY5In3", "space_group": "P6_3/mcm", "property": "magnetic ground state among collinear orders", "method": {"name": "r²SCAN", "program": "dft", "known_error": "On metals with no moment on V to Ni or in an f shell in our tests, it told rightly whether a magnet has a net moment or is an antiferromagnet in 4 of 7, gave moments to 7 of 18 that have no magnetic order, and made weak magnets' moments several times too large. Its competing phases and elements may have used any of our builds. Put on one zero, their energies agreed within 0.13 meV per atom in nine of ten, but about one magnetic run in fifty ended in another state."}, "notes": ["The moments are spins alone, and a site's is that within a sphere whose radius is about 0.4 of its atom's shortest bond.", "A label such as Y1 counts that element's sites, in the structure's order.", "The polarisation is averaged over about 0.1 eV.", "r²SCAN can give a metal moments that are too large, or that the real one lacks, and can choose the wrong order."], "caution": "Some of these results are doubtful; see the notes after them.", "values": {"magnetic_order": "ferromagnetic", "kind_of_order_is_decided_in_this_method": false, "net_moment_μB_per_formula_unit": 1.76, "magnetisation_T": 0.08, "site_moments_μB": {"Y1": 0.31, "Y2": [0.15, 0.1], "In": [-0.03, -0.06]}, "spin_polarisation_at_fermi_level_percent": 59, "list_of_orders": [{"order": "parallel spins", "energy_meV_per_magnetic_atom": 0}, {"order": "spins opposed in none of the Y1–Y1 pairs at 3.41 Å and 1/3 at 5.40 Å", "energy_meV_per_magnetic_atom": 3.1}, {"order": "spins opposed in half of the Y1–Y1 pairs at 3.41 Å and none at 5.40 Å", "energy_meV_per_magnetic_atom": 6.3}, {"order": "spins opposed in half of the Y1–Y1 pairs at 3.41 Å and 1/3 at 5.40 Å", "energy_meV_per_magnetic_atom": 11.7}]}, "structure": {"cell": {"a": 9.345, "c": 6.812}, "sites": [["Ca", "2b", 0, 0, 0], ["Y", "4d", "1/3", "2/3", 0], ["Y", "6g", 0.3305, 0, 0.25], ["In", "6g", 0.6623, 0, 0.25]], "relaxed_in": "r²SCAN", "starting_structure": "a calculated one from the Open Quantum Materials Database"}, "ground_state": {"method": "r²SCAN", "program": "dft", "energy_above_hull_meV_per_atom": 0}, "notes_on_the_results": {"notes": ["By their coarse meshes of k-points, the list's energies can be several meV off.", "The magnetic order is undecided, since the lowest states are too close to rank with confidence. One of them has opposed spins and no net moment, and the values are for another.", "This is the lowest state found from 14 collinear starts. The list's distances and energies, per magnetic atom, are from rougher runs with fewer k-points, on the structure to which parallel spins first relaxed. With the two compared states relaxed and with the full k-points, the best other state (spins opposed in half of the pairs at 3.41 Å and none at 5.40 Å) lies 1.5 meV per magnetic atom higher. The list leaves out further states, from +14.0 up. The atoms that count as magnetic here are 2/5 of the Y.", "Parallel spins gain 7.1 meV per magnetic atom by a distortion that changes the crystal's symmetry, to which an opposed order led, and the comparison allows for that.", "A distortion to a lower symmetry shifts atoms by up to 0.06 Å, which is averaged out in the structure that is given."]}}